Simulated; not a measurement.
{"formula": "CdIn2S4", "space_group": "Fd-3m", "property": "the electronic and static permittivities, Born charges and optical vibrations at Γ", "method": {"name": "the dielectric response, starting from the crystal as relaxed in HSE06+D3", "program": "our DFT code", "run_in": "HSE06+D3", "by_quantity": ["birefringence: HSE06+D3, of the electrons alone, at long wavelengths; in size", "refractive index: HSE06+D3, of the electrons alone, at long wavelengths"], "in_general": "Perturbation theory gives the electronic permittivity and, except in most magnets, the Born charges. Where it can't take the ground state's functional, another stands in. Harmonic vibrations give the ions' part. Against measurements, r²SCAN's electronic permittivity was typically 5% off (HSE06's 2%), at worst 31% high or 66% low, and the top frequency 3%. Across 120 crystals, r²SCAN's static permittivity was typically 4% off below 20, and 21% above. Our DFT code gives the electrons' response and force constants. A repeat uses VASP. Our own scripts take slopes where runs give only forces or Berry phases, impose symmetry and sum rules, find the modes, and apply Gonze and Lee's formulas.", "caveats": ["Our DFT code calculated the response to a field and the vibrations at Γ by perturbation theory in HSE06+D3, for the relaxed crystal. The force constants come from a coarser k-mesh than usual, and are corrected by the change that r²SCAN shows between the two. The field's k-mesh was a little too coarse. So the response is corrected by two thirds of the change that r²SCAN shows from that mesh to a converged one, since HSE06's electronic permittivity changed by about that share in our tests.", "It is calculated as a normal spinel, with all the Cd on the tetrahedral sites. Real samples can be partly inverted."]}, "values": {"electronic_permittivity": 6.03, "static_permittivity": 11.7, "refractive_index": 2.456, "birefringence": 0, "lowest_optical_vibration_at_Γ_in_cm⁻¹": 52, "highest_vibration_at_Γ_without_the_longitudinal_shift_in_cm⁻¹": 379, "highest_vibration_at_Γ_with_the_longitudinal_shift_in_cm⁻¹": 379}, "structure": {"origin_choice": 2, "cell": {"a": 10.775}, "sites": [["Cd", "8a", 0.125, 0.125, 0.125], ["In", "16d", 0.5, 0.5, 0.5], ["S", "32e", 0.2594, 0.2594, 0.2594]], "relaxed_in": "HSE06+D3", "starting_structure": "a measured one from the Crystallography Open Database"}, "notes_on_the_results": {"notes": ["Our DFT code calculated the response to a field and the vibrations at Γ by perturbation theory in HSE06+D3, for the relaxed crystal. The force constants come from a coarser k-mesh than usual, and are corrected by the change that r²SCAN shows between the two. The field's k-mesh was a little too coarse. So the response is corrected by two thirds of the change that r²SCAN shows from that mesh to a converged one, since HSE06's electronic permittivity changed by about that share in our tests. Uncorrected, its mean is 5.85.", "Electronic permittivity ε∞, with the ions held: 6.03. Well below the gap and above the vibrations, the mean gives a refractive index of 2.456.", "Born charges in e, as means over directions: Cd +2.46, In +3.45 (principal values +3.02, +3.02 and +4.31), S −2.34 (principal values −2.76, −2.13 and −2.13).", "Static permittivity, with the ions free and the cell held: 11.7. Of the 5.67 that the ions add to the mean, 4.67 comes from the vibration at 224 cm⁻¹ (kinetic energy 69% S and 31% In) and 0.59 from that at 318 cm⁻¹ (87% S). The lowest vibration that adds 0.1 or more is at 71 cm⁻¹ (44% Cd, 42% In and 14% S), and adds 0.16. The polar vibrations' mean frequency, weighted by what each adds and taken over inverse squares, is 202 cm⁻¹.", "Optical vibrations at Γ, without the longitudinal shift, in cm⁻¹: 52 (×3), 71* (×3), 83 (×2), 97 (×3), 179* (×3), 183 (×3), 194 (×2), 194, 224* (×3), 239 (×3), 254 (×3), 290 (×2), 318* (×3), 320 (×3), 376, 379. Those marked * are infrared-active. The lowest one's kinetic energy is 86% In and 14% S, and the highest one's 100% S. With the field that a long polar wave brings, the polar vibrations reach 351 cm⁻¹ at most, so the highest frequency is still the 379 of one that isn't polar."]}, "run_times": {"this_calculation": ["Our DFT code, HSE06+D3 DFPT Γ-point phonons with their ground state (14 atoms, 3×3×3 k-mesh): 2.3 min on 32 vCPUs (AMD EPYC).", "Our DFT code, r²SCAN DFPT Γ-point phonons with their ground state, 2 runs (14 atoms): 29 s (3×3×3 k-mesh) and 82 s (4×4×4 k-mesh) on 16 vCPUs (AMD EPYC).", "Our DFT code, HSE06 single point (14 atoms, 16 k-points): 14 s on 16 vCPUs (AMD EPYC).", "Our DFT code, HSE06 DFPT permittivity and Born charges with their ground state (14 atoms, 16 k-points): 4.2 min on 16 vCPUs (Intel Xeon).", "Our DFT code, r²SCAN DFPT permittivity and Born charges with their ground state (14 atoms, 16 k-points): 50 s on 4 vCPUs (AMD EPYC).", "Our DFT code, r²SCAN DFPT permittivity and Born charges with their ground state (14 atoms, 4×4×4 k-mesh, 8×8×8 k-mesh for the field's response in a reduced basis): 1.7 min on 16 vCPUs (AMD EPYC).", "Together these used 3.4 vCPU-hours."]}}